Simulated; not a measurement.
{"formula": "Sr2MgSi2O7", "space_group": "P-42_1m", "property": "relaxed structure and ground state", "method": {"name": "vdW-DF2", "program": "VASP 6.6.1", "in_general": "The crystal is relaxed with density functional theory in VASP, a plane-wave PAW code, using vdW-DF2, a nonlocal van der Waals functional, with spin. DFT starts from a learned potential's guess (PET-MAD or PET-OMat) where that lies near the starting structure, and from the starting structure too where the guess goes far. A few collinear magnetic orders are tried wherever a moment survives, and the relaxation keeps the starting symmetry unless such an order lowers it. All this is at 0 K, for perfectly ordered crystals, without zero-point energy, spin–orbit coupling or a Hubbard U. VASP gives the energies, forces and stresses, and our own optimiser moves the atoms and the cell, with the stress corrected for the finite cutoff."}, "structure": {"cell": {"a": 8.148, "c": 5.276}, "sites": [["Sr", "4e", 0.1657, 0.6657, 0.4924], ["Mg", "2a", 0, 0, 0], ["Si", "4e", 0.3614, 0.8614, 0.0546], ["O", "2c", 0, 0.5, 0.8365], ["O", "4e", 0.3604, 0.8604, 0.7466], ["O", "8f", 0.0795, 0.19, 0.8046]], "relaxed_in": "vdW-DF2", "starting_structure": "a measured one from the Crystallography Open Database", "before_relaxation": {"space_group": "P-42_1m", "cell": {"a": 8.011, "c": 5.164}, "sites": [["Sr", "4e", 0.1659, 0.6659, 0.4926], ["Mg", "2a", 0, 0, 0], ["Si", "4e", 0.3647, 0.8647, 0.0542], ["O", "2c", 0, 0.5, 0.842], ["O", "4e", 0.3616, 0.8616, 0.7494], ["O", "8f", 0.0788, 0.1947, 0.8111]]}}, "values": {"volume_Å3_per_atom": 14.59, "density_g_per_cm3": 3.49, "formation_energy_eV_per_atom": -3.27, "band_gap_eV": 4.32, "least_direct_gap_eV": 4.57, "magnetic_order": "none"}, "measured": ["Measured at 293 K: a = 8.011 Å and c = 5.164 Å (Endo et al., Inorganic Chemistry, 2010; COD 4317123). The relaxed volume is 5.7% larger. In the measured cell, the relaxed fractional coordinates put every atom within 0.06 Å of its measured place."], "notes_on_the_results": {"notes": ["Relaxed Sr₂MgSi₂O₇: space group P-42_1m, 24 atoms in the primitive cell, 14.59 Å³ per atom, 3.49 g/cm³", "Neighbours: Sr has 8 O at 2.61 to 2.84 Å. Mg has 4 O at 1.97 Å [MgO₄ tetrahedron, angles 106 to 117°]. Si has 4 O (1 at 1.63, 2 at 1.65 and 1 at 1.70 Å) [SiO₄ tetrahedron, angles 102 to 117°]. O1 has 2 Si at 1.70 Å (140° apart) and 2 Sr at 2.63 Å. O2 has 1 Si at 1.63 Å and 3 Sr (1 at 2.61 and 2 at 2.80 Å). O3 has 1 Si at 1.65 Å, 1 Mg at 1.97 Å and 2 Sr at 2.61 and 2.84 Å. The shortest Mg–Si distance is 3.17 Å, Si–Si 3.20 Å, Sr–Si 3.23 Å, Sr–Sr 3.82 Å and Sr–Mg 4.00 Å.", "Formation energy: −3.270 eV per atom, from fcc Sr (space group Fm-3m), hcp Mg (space group P6_3/mmc), Si (space group Fd-3m) and O₂ molecules.", "Magnetism: no moments survive from a start with parallel spins.", "Band gap (vdW-DF2): 4.32 eV, indirect, from Z to Γ. The least direct gap is 4.57 eV, at Γ."]}, "run_times": {"this_calculation": ["VASP, vdW-DF2 single point, 2 runs (24 atoms): 2.0 min (54 k-points) and 2.2 min (16 k-points, spin-polarised, light settings) on 32 vCPUs (AMD EPYC).", "The learned potential PET-OMat, finite-difference Hessian to precondition DFT's relaxation (24 atoms): 12 s on 4 vCPUs (AMD EPYC).", "VASP, vdW-DF2 relaxation (24 atoms, 16 k-points, 4 steps): 3.5 min on 32 vCPUs (Intel Xeon).", "VASP, vdW-DF2 single point with band energies (24 atoms, 24 k-points, bands at 45 k-points): 3.4 min on 32 vCPUs (AMD EPYC).", "Together these used 5.9 vCPU-hours."]}}